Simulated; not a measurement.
{"formula": "RbLiF2", "space_group": "C2/c", "property": "surface energy and band edges", "of": {"face": "(0 1 0)", "termination": "2 Rb, with F at 0.25 Å beneath it as cut"}, "method": {"name": "r²SCAN on a slab, with HSE06 for the band edges that are marked so", "program": "dft", "known_error": "In our tests on ten faces, ionisation energies were on average 0.4 eV off in HSE06 and 0.8 in r²SCAN, and up to 1.1 and 1.7 too low (MgO), and seven faces' affinities 0.3 and 0.4 eV off on average, and up to 0.9 and 1.2; the surface energy is untested."}, "notes": ["The band edges are the crystal's own, and leave out the face's states in the gap.", "The cut breaks 17.8 Rb–F (2.82 to 2.93 Å) bonds per nm², for the two new faces together.", "The slab is bare and stoichiometric. A learned potential (PET-OMat) chose its cut and starting positions, from which r²SCAN relaxed it, with its middle held. A reconstruction may have been missed.", "The remaining notes are on the crystal's structure and ground state.", "The gap of a halide in r²SCAN is typically 25 to 35% too narrow, by our tests."], "caution": "Some of these results are doubtful; see the notes after them.", "structure": {"cell": {"a": 5.784, "b": 11.101, "c": 7.797, "beta": 96.1}, "sites": [["Rb", "8f", 0.2322, 0.0909, 0.4319], ["Li", "8f", 0.2429, 0.1982, 0.8608], ["F", "4e", 0, 0.3139, 0.25], ["F", "4e", 0, 0.8862, 0.25], ["F", "8f", 0.2096, 0.3607, 0.9159]], "relaxed_in": "r²SCAN", "starting_structure": "a calculated one from the Materials Project", "slab": {"atoms": 48, "thickness_A": 16.7, "surface_cell": {"a": 5.78, "b": 7.8, "gamma": 83.9}}}, "values": {"surface_energy_J_per_m2": 0.26, "ionisation_energy_eV": 6.44, "electron_affinity_eV": -0.87, "ionisation_energy_hse06_eV": 7.51, "electron_affinity_hse06_eV": -1.07, "filled_surface_states_above_valence_top_eV": 0.2, "tensile_surface_stress_averaged_over_directions_N_per_m": 0.3, "outer_atoms_move_out_from_slab_middle_A": {"Rb": -0.11}}, "ground_state": {"method": "r²SCAN", "program": "dft", "energy_above_hull_meV_per_atom": 4, "magnetic_order": "none"}, "notes_on_the_results": {"notes": ["The slab's lowest empty level lies 1.0 eV below the crystal's conduction band. It isn't counted as a state of the face, since it is bound by under 0.7 eV, if at all, and so probably spreads into the vacuum.", "The gap is wider than any in our tests, so the band edges may be off by more than in those.", "Another cut of this face gives 0.35 J/m²."]}, "run_times": {"this_property": ["The learned potential PET-OMat, first guess at the structure, which DFT may not use (16 atoms): 11 s on 4 vCPUs (AMD EPYC).", "The learned potential PET-OMat, screening and relaxations of candidate slabs, 3 runs (at most 128 atoms): from 81 s (1 face) to 10 min (14 faces) on 16 vCPUs (AMD EPYC), summing to 13 min.", "r²SCAN relaxation in a fixed cell, 10 runs (9 k-points, cell with vacuum): from 10 s (32 atoms, 5 steps) to 36 s (48 atoms, 8 steps) on 16 vCPUs (AMD EPYC), summing to 3.1 min.", "r²SCAN single point, 10 runs: from 14 s (16 atoms, 4×4×4 k-mesh) to 42 s (32 atoms, 12 k-points, cell with vacuum) on 4 vCPUs (AMD EPYC), summing to 3.6 min.", "r²SCAN single point, 8 runs (cell with vacuum): from 12 s (32 atoms, 12 k-points) to 20 s (48 atoms, 16 k-points) on 16 vCPUs (AMD EPYC), summing to 2.1 min.", "r²SCAN single point with band energies, 5 runs (48 atoms, cell with vacuum): from 37 s (12 k-points, bands at 20 k-points) to 49 s (12 k-points, bands at 29 k-points) on 16 vCPUs (AMD EPYC), summing to 3.5 min.", "r²SCAN single point with band energies, 2 runs (16 atoms, bands at 1 k-point): 7 s (24 k-points) and 8 s (30 k-points) on 4 vCPUs (AMD EPYC).", "HSE06 single point with band energies (16 atoms, 24 k-points, bands at 2 k-points): 11 s on 16 vCPUs (AMD EPYC).", "HSE06 single point, 5 runs (32 atoms, cell with vacuum): from 24 s to 28 s (both of those: 6 k-points) on 16 vCPUs (AMD EPYC), summing to 2.1 min.", "Together these used 6.6 vCPU-hours.", "These runs were for 5 cuts of its faces together."]}}